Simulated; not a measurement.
{"formula": "CsRb2NbTe4", "space_group": "I-42m", "property": "spin–orbit splittings at the band edges", "method": {"name": "r²SCAN with spin–orbit coupling", "program": "dft", "known_error": "In our tests on 11 semiconductors with no atom heavier than tellurium, r²SCAN's split-off energies were typically 5% under the measured ones (in Carrier and Wei, arXiv:cond-mat/0403409), while its gaps are usually too narrow, and its spin splittings have had only one test against measurement (Sakano et al., arXiv:1205.3005)."}, "notes": ["The bands, and so the gap, were made self-consistent with spin–orbit coupling, with no atom moved.", "Coordinates of k are in the reciprocal axes of the conventional cell.", "The remaining notes are on the crystal's structure and ground state.", "The gap in r²SCAN+rVV10 is typically 20 to 30% too narrow, by our tests.", "With spin–orbit coupling a gap in r²SCAN+rVV10 is usually too narrow, so it needn't be nearer the real one than the gap without."], "structure": {"cell": {"a": 8.726, "c": 9.103}, "sites": [["Cs", "2a", 0, 0, 0], ["Rb", "4c", 0, 0.5, 0], ["Nb", "2b", 0, 0, 0.5], ["Te", "8i", 0.174, 0.174, 0.3331]], "relaxed_in": "r²SCAN+rVV10", "starting_structure": "a calculated one from the Open Quantum Materials Database"}, "values": {"r²SCAN_gap_without_the_coupling_eV": 1.34, "r²SCAN_gap_with_the_coupling_eV": 1.23, "valence_top_at": "near k = (0.02, 0.02, 1)", "conduction_bottom_at": "near k = (0.02, 0.02, 1)", "valence_split_off_energy_eV": 0.4, "valence_spin_splitting_meV": 6, "valence_spin_splitting_coefficient_α_eV_Å": 0.15, "conduction_spin_splitting_meV": 0, "conduction_spin_splitting_coefficient_α_eV_Å": 0.06}, "ground_state": {"method": "r²SCAN+rVV10", "program": "dft", "energy_above_hull_meV_per_atom": 49, "magnetic_order": "none"}, "notes_on_the_results": {"notes": ["Without the coupling, the valence edge at the zone-boundary point k = (0, 0, 1) has three levels within 89 meV. With it, the second pair of levels there lies 52 meV lower than the first, and the third 434 meV lower. That fits one threefold level which the crystal field has split, with a split-off energy of 401 meV, though the levels' orbitals weren't examined.", "Without the coupling, the conduction edge isn't a threefold level that lies clear of the other bands, so it gets no split-off energy.", "Spins at the valence edge: the band's two branches lie 6.3 meV apart. The edge lies 0.021 Å⁻¹ from the zone-boundary point k = (0, 0, 1), where time reversal makes them meet, and 1.2 meV higher than the band there. Near that point they part by 2αk, with a linear coefficient α of 0.15 eV Å across [0 0 1] and next to nothing along it. The spins turn the opposite way to k as k goes round the point, in Dresselhaus's pattern. Their component along any one axis makes up at most 50% of their squared length, with each direction of k weighted by its splitting squared. Rashba's pattern makes up 0% of the spins' squared length, with the same weights.", "Spins at the conduction edge: the band's two branches lie within 1 meV of each other. Near the zone-boundary point k = (0, 0, 1) they part by 2αk, with a linear coefficient α of 0.06 eV Å across [0 0 1] and next to nothing along it. The spins turn the opposite way to k as k goes round the point, in Dresselhaus's pattern. Their component along any one axis makes up at most 50% of their squared length, with each direction of k weighted by its splitting squared. Rashba's pattern makes up 0% of the spins' squared length, with the same weights."]}, "run_times": {"this_property": ["r²SCAN single point, 2 runs (8 atoms): 10 s (3×3×3 k-mesh) and 13 s (5×5×5 k-mesh) on 4 vCPUs (Intel Xeon).", "r²SCAN single point with band energies, 2 runs (8 atoms, 3×3×3 k-mesh): 15 s (bands at 3 k-points) and 26 s (bands at 38 k-points) on 4 vCPUs (Intel Xeon).", "r²SCAN+SOC single point with band energies (8 atoms, 3×3×3 k-mesh, with a search for the band edges over many further k-points): 22 s on 16 vCPUs (Intel Xeon).", "Together these used 10 vCPU-minutes."]}}